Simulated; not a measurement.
{"molecule": "RuH2(PF3)4", "what": "How dihydridotetrakis(trifluorophosphine)ruthenium ionises, takes up an electron and breaks into ions, in the gas", "formula": "H2F12P4Ru", "ligands": {"PF3": "trifluorophosphine"}, "about": "Each species is calculated as one molecule in vacuum, in its lowest form found. Molecules are chosen to fill series, and some have never been made.", "series": ["The ions of RuHₙ(PF3)4, in the gas", "The ions of RuH2(PF3)ₙ, in the gas", "Ions by the loss of H from RuH2(PF3)ₙ, in the gas", "Ions by the loss of PF3 from RuHₙ(PF3)4, in the gas", "Ions by the loss of PF3 from RuH2(PF3)ₙ, in the gas"], "method": {"program": "PySCF 2.15.1, with density fitting. Our own code converges most of its orbitals, by direct minimisation, moves the atoms, and does some of its sums in a faster order.", "structures": "Relaxed in ωB97X-D3(BJ) and def2-TZVP (def2-SVP on C and H past 12 atoms), with core potentials beyond Kr, and with diffuse s and p functions for an anion. Differences of its forces gave the harmonic vibrations. Hirshfeld's charges and spins rest on spherical, spin-restricted Hartree–Fock atoms in their ground configurations, with fractional fillings.", "search": "A neutral's shapes, conformers and spins were searched with the learned potential OrbMol-v2, and then with DFT. Each ion was relaxed in its likely spins, first in def2-SVP, from the neutral's structure, from forms that the potential proposed and, with up to 8 atoms, from stretched and bent ones. It's the lowest form that any start reached, even if its bonds changed. Other isomers weren't searched for, and may lie lower.", "energies": "Differences of single points on those structures, with all electrons and scalar relativity (X2C), in x2c-TZVPPall with diffuse s, p and d functions (on H, x2c-TZVPall with a diffuse s). Each electronic state is the lowest found in ωB97X-D3(BJ), and the other methods start from it. Open shells are unrestricted, and so is a singlet where that was found to lower it. The main method is ωB97M-V, whose VV10 term is added after convergence, and B2GP-PLYP is a double hybrid. Each species has the spin that is lowest in ωB97M-V, unless all three other functionals put another lower. PBE0, and r²SCAN more so, tend to spread a hole or an extra electron too widely, which makes such ions too stable. An anion counts only if it holds its electron, in ωB97M-V and at its own structure, since the energy of one that doesn't depends on the basis.", "shared_terms": "Every method's value includes the same spin–orbit shift, from two-component X2C with Boettger's screening, in a split-valence basis, with 30% exact and 70% non-collinear Slater exchange, whose spin part is scaled where a transition metal's spin would otherwise change. In tests that scaling itself lowered a state by up to 0.14 eV (2% of an ionisation energy), and which states had it isn't recorded. The shift can also miss much of a degenerate level's lowering, which matters most in small radicals of heavy metals. Adiabatic values and thresholds are for 0 K, with the same unscaled zero-point energies. Vertical ones have none. An affinity is positive where the anion lies below the neutral.", "neutrals_whose_search_was_refined_in_PBE0-D3(BJ)_in_dft": ["RuH2(PF3)4", "RuH(PF3)4", "RuH2(PF3)3", "PF3"]}, "checks_against_measurements": ["On 24 measured vertical ionisation energies of transition metals' compounds (d⁰ and d¹⁰ halides and oxides, metallocenes and two carbonyls), ωB97M-V is off by a mean of 0.22 eV (2.3%), which passes the limit of 5% that was set beforehand, as do its trends. It had no case like this one, so this counts as unchecked.", "On 23 measured adiabatic ionisation energies of transition metals' compounds (small oxides, carbonyls, Cp compounds and three monofluorides), ωB97M-V is off by a mean of 0.22 eV (2.9%), which passes the limit of 5% that was set beforehand, as do its trends. It had no case like this one, so this counts as unchecked.", "On 36 measured adiabatic electron affinities of transition metals' compounds (mostly oxides and carbonyls, with only two halides), ωB97M-V is off by a mean of 0.20 eV (9.8%), which passes the limit of 12% that was set beforehand, as do its trends. It had no case like this one, so this counts as unchecked.", "On 14 measured vertical detachment energies (two thirds of them of metal halides' closed-shell anions), ωB97M-V is off by a mean of 0.13 eV (2.7%), but that is too few to judge. It gave no value for 1 more. Its mean signed error is -2.0%, and its largest is 0.22 eV. Its differences between related molecules are 17% off, and 5 of the 5 that are clearly not zero have the right sign. The other methods' mean errors are PBE0-D3(BJ) 11.1% on 14, r²SCAN-D4 15.0% on 14, B2GP-PLYP-D3(BJ) 5.4% on 14, CCSD(T) 1.2% on 14.", "On 16 measured thresholds of dissociative ionisation (of halomethanes, three hydrides and three carbonyls), ωB97M-V is off by a mean of 0.25 eV (2.1%), which passes the limit of 3% that was set beforehand, as do its trends. It had no case like this one, so this counts as unchecked.", "Vertical affinities and the other thresholds have no check of their own."], "check_of_the_search": "120 of these molecules, of up to 25 atoms, were drawn at random and calculated again from other starts, with twice the search. Of 63 main-group ones, 59 kept their ionisation energies and adiabatic affinity within 0.05 eV (about 0.5% of an ionisation energy), and in 1 a value changed by over 0.2 eV or only one search found the ion. Of 57 with a transition metal, 54 kept their ionisation energies and adiabatic affinity within 0.05 eV (about 0.5% of an ionisation energy), and in none a value changed by over 0.2 eV or only one search found the ion.", "check_in_a_second_code": "Psi4 1.11 repeated ωB97M-V's single points for 56 small molecules drawn at random, from its own first guess and with no search for the electronic state. Of 99 adiabatic ionisation energies and affinities, 88 agree within 0.02 eV (about 0.2% of an ionisation energy, or 1% of an affinity), and 9 differ by over 0.1 eV. In 8 of those Psi4's total energies are the higher, as they would be if it stopped in a higher state. The median difference is 0.3 meV. ", "doubts": ["Some of these results are doubtful; see the notes after them."], "ionisation": {"vertical_ionisation_energy": {"eV": {"ωB97M-V": 10.36, "PBE0-D3(BJ)": 10.28, "r²SCAN-D4": 10.13, "B2GP-PLYP-D3(BJ)": 10.71}, "agreement": "They agree on its sign, and span 0.58 eV (6% of ωB97M-V's).", "of_which_eV": {"spin–orbit": -0.04}}, "adiabatic_ionisation_energy": {"eV": {"ωB97M-V": 9.02, "PBE0-D3(BJ)": 8.9, "r²SCAN-D4": 8.86, "B2GP-PLYP-D3(BJ)": 9.21}, "agreement": "They agree on its sign, and span 0.35 eV (4% of ωB97M-V's).", "of_which_eV": {"zero-point": 0.02, "spin–orbit": 0.0}}, "the_ion's_relaxation_from_the_neutral's_structure_in_ωB97M-V_eV": -1.4, "the_orbital_that_is_emptied_in_ωB97M-V": {"percent_on": {"Ru 4d": 71, "P 3p": 12, "F 2p": 8, "P 3s": 5}, "rms_radius_Å": 1.6, "without_that_electron_it_is_a": "doublet"}}, "attachment": {"adiabatic_electron_affinity": {"eV": {"ωB97M-V": 0.65, "PBE0-D3(BJ)": 0.78, "r²SCAN-D4": 0.92, "B2GP-PLYP-D3(BJ)": 0.72}, "agreement": "They agree on its sign, and span 0.27 eV (42% of ωB97M-V's).", "of_which_eV": {"zero-point": 0.09, "spin–orbit": 0.0}}, "anion's_vertical_detachment_energy": {"eV": {"ωB97M-V": 3.5, "PBE0-D3(BJ)": 3.65, "r²SCAN-D4": 3.55, "B2GP-PLYP-D3(BJ)": 3.64}, "agreement": "They agree on its sign, and span 0.15 eV (4% of ωB97M-V's).", "of_which_eV": {"spin–orbit": 0.0}}, "the_extra_electron's_orbital_in_the_relaxed_anion_in_ωB97M-V": {"percent_on": {"P 3p": 53, "F 2p": 23, "P 3s": 11, "Ru 4d": 8, "beyond the free atoms' filled and partly filled shells": 5}, "rms_radius_Å": 1.9, "without_that_electron_it_is_a": "singlet"}, "notes": ["At the neutral's structure, RuH2(PF3)4⁻ isn't bound in these calculations, so no vertical affinity is given."]}, "breaking": {"a_threshold_is": "The least energy that an electron has to bring, for two parts at rest in their lowest forms. An ion can appear later than that, since no barrier or rate of breaking is calculated, and attachment happens only at the molecule's resonances, which aren't calculated either. A negative threshold means that the step gives out energy. To break a bond into neutrals or an ion pair, an electron usually has to excite the molecule first, which can take several eV more than the energy given. Only the breaks that are listed were calculated, and another, such as one within a ligand or the loss of H2 or HX, may need less.", "breaks": [{"parts": [{"species": "RuH(PF3)4", "name": "hydridotetrakis(trifluorophosphine)ruthenium", "spins": {"RuH(PF3)4": "doublet", "RuH(PF3)4⁺": "singlet", "RuH(PF3)4⁻": "singlet"}, "in_ωB97M-V_eV": {"adiabatic ionisation energy": 7.23, "adiabatic electron affinity": 3.43}}, {"species": "H", "name": "hydrogen atom", "spins": {"H": "doublet", "H⁺": "singlet", "H⁻": "singlet"}, "in_ωB97M-V_eV": {"adiabatic ionisation energy": 13.45, "adiabatic electron affinity": 0.76}}], "thresholds": [{"bond dissociation energy at 0 K": "RuH2(PF3)4 → RuH(PF3)4 + H", "eV": {"ωB97M-V": 3.26, "PBE0-D3(BJ)": 3.06, "r²SCAN-D4": 3.11, "B2GP-PLYP-D3(BJ)": 3.11}, "agreement": "They agree on its sign, and span 0.20 eV (6% of ωB97M-V's).", "of_which_eV": {"zero-point": -0.23, "spin–orbit": 0.0}}, {"dissociative ionisation": "e⁻ + RuH2(PF3)4 → RuH(PF3)4⁺ + H + 2 e⁻", "eV": {"ωB97M-V": 10.49, "PBE0-D3(BJ)": 10.36, "r²SCAN-D4": 10.41, "B2GP-PLYP-D3(BJ)": 10.47}, "agreement": "They agree on its sign, and span 0.13 eV (1% of ωB97M-V's).", "of_which_eV": {"zero-point": -0.16, "spin–orbit": 0.0}, "dissociation_energy_of_RuH2(PF3)4⁺_into_these_in_ωB97M-V_eV": 1.47}, {"dissociative ionisation": "e⁻ + RuH2(PF3)4 → RuH(PF3)4 + H⁺ + 2 e⁻", "eV": {"ωB97M-V": 16.71, "PBE0-D3(BJ)": 16.7, "r²SCAN-D4": 16.72, "B2GP-PLYP-D3(BJ)": 16.68}, "agreement": "They agree on its sign, and span 0.04 eV (0% of ωB97M-V's).", "of_which_eV": {"zero-point": -0.23, "spin–orbit": 0.0}, "dissociation_energy_of_RuH2(PF3)4⁺_into_these_in_ωB97M-V_eV": 7.69}, {"dissociative attachment": "e⁻ + RuH2(PF3)4 → RuH(PF3)4⁻ + H", "eV": {"ωB97M-V": -0.17, "PBE0-D3(BJ)": -0.31, "r²SCAN-D4": -0.24, "B2GP-PLYP-D3(BJ)": -0.54}, "agreement": "They agree on its sign, and span 0.37 eV (218% of ωB97M-V's).", "of_which_eV": {"zero-point": -0.29, "spin–orbit": 0.0}, "dissociation_energy_of_RuH2(PF3)4⁻_into_these_in_ωB97M-V_eV": 0.48}, {"dissociative attachment": "e⁻ + RuH2(PF3)4 → RuH(PF3)4 + H⁻", "eV": {"ωB97M-V": 2.5, "PBE0-D3(BJ)": 2.48, "r²SCAN-D4": 2.43, "B2GP-PLYP-D3(BJ)": 2.6}, "agreement": "They agree on its sign, and span 0.17 eV (7% of ωB97M-V's).", "of_which_eV": {"zero-point": -0.23, "spin–orbit": 0.0}, "dissociation_energy_of_RuH2(PF3)4⁻_into_these_in_ωB97M-V_eV": 3.15}, {"ion pair": "e⁻ + RuH2(PF3)4 → RuH(PF3)4⁺ + H⁻ + e⁻", "eV": {"ωB97M-V": 9.73, "PBE0-D3(BJ)": 9.78, "r²SCAN-D4": 9.73, "B2GP-PLYP-D3(BJ)": 9.96}, "agreement": "They agree on its sign, and span 0.23 eV (2% of ωB97M-V's).", "of_which_eV": {"zero-point": -0.16, "spin–orbit": 0.0}}]}, {"parts": [{"species": "RuH2(PF3)3", "name": "dihydridotris(trifluorophosphine)ruthenium", "spins": {"RuH2(PF3)3": "singlet", "RuH2(PF3)3⁺": "doublet", "RuH2(PF3)3⁻": "doublet"}, "in_ωB97M-V_eV": {"adiabatic ionisation energy, to RuH2(PF3)3⁺ (rearranged)": 8.04, "adiabatic electron affinity": 2.23}, "notes": ["RuH2(PF3)3⁺ has 1 new H–H contact at a bonding distance (0.82 Å).", "In the search's def2-SVP, the lowest form with the neutral's bonds is a doublet 0.8 eV higher, which may not be a minimum."]}, {"species": "PF3", "name": "phosphorus trifluoride", "spins": {"PF3": "singlet", "PF3⁺": "doublet", "PF3⁻": "doublet"}, "in_ωB97M-V_eV": {"adiabatic ionisation energy": 11.4, "adiabatic electron affinity": -0.36}}], "thresholds": [{"bond dissociation energy at 0 K": "RuH2(PF3)4 → RuH2(PF3)3 + PF3", "eV": {"ωB97M-V": 1.88, "PBE0-D3(BJ)": 1.96, "r²SCAN-D4": 1.99, "B2GP-PLYP-D3(BJ)": 2.06}, "agreement": "They agree on its sign, and span 0.18 eV (10% of ωB97M-V's).", "of_which_eV": {"zero-point": -0.07, "spin–orbit": 0.0}}, {"dissociative ionisation": "e⁻ + RuH2(PF3)4 → RuH2(PF3)3⁺ (rearranged) + PF3 + 2 e⁻", "eV": {"ωB97M-V": 9.93, "PBE0-D3(BJ)": 9.98, "r²SCAN-D4": 10.1, "B2GP-PLYP-D3(BJ)": 10.29}, "agreement": "They agree on its sign, and span 0.36 eV (4% of ωB97M-V's).", "of_which_eV": {"zero-point": -0.03, "spin–orbit": 0.0}, "dissociation_energy_of_RuH2(PF3)4⁺_into_these_in_ωB97M-V_eV": 0.91}, {"dissociative ionisation": "e⁻ + RuH2(PF3)4 → RuH2(PF3)3 + PF3⁺ + 2 e⁻", "eV": {"ωB97M-V": 13.28, "PBE0-D3(BJ)": 13.14, "r²SCAN-D4": 13.01, "B2GP-PLYP-D3(BJ)": 13.32}, "agreement": "They agree on its sign, and span 0.31 eV (2% of ωB97M-V's).", "of_which_eV": {"zero-point": -0.04, "spin–orbit": 0.0}, "dissociation_energy_of_RuH2(PF3)4⁺_into_these_in_ωB97M-V_eV": 4.26}, {"dissociative attachment": "e⁻ + RuH2(PF3)4 → RuH2(PF3)3⁻ + PF3", "eV": {"ωB97M-V": -0.34, "PBE0-D3(BJ)": -0.31, "r²SCAN-D4": -0.37, "B2GP-PLYP-D3(BJ)": -0.34}, "agreement": "They agree on its sign, and span 0.06 eV (18% of ωB97M-V's).", "of_which_eV": {"zero-point": -0.17, "spin–orbit": 0.0}, "dissociation_energy_of_RuH2(PF3)4⁻_into_these_in_ωB97M-V_eV": 0.31}, {"dissociative attachment": "e⁻ + RuH2(PF3)4 → RuH2(PF3)3 + PF3⁻", "eV": {"ωB97M-V": 2.25, "PBE0-D3(BJ)": 2.17, "r²SCAN-D4": 2.16, "B2GP-PLYP-D3(BJ)": 2.41}, "agreement": "They agree on its sign, and span 0.25 eV (11% of ωB97M-V's).", "of_which_eV": {"zero-point": -0.15, "spin–orbit": 0.0}, "dissociation_energy_of_RuH2(PF3)4⁻_into_these_in_ωB97M-V_eV": 2.9}, {"ion pair": "e⁻ + RuH2(PF3)4 → RuH2(PF3)3⁺ (rearranged) + PF3⁻ + e⁻", "eV": {"ωB97M-V": 10.29, "PBE0-D3(BJ)": 10.19, "r²SCAN-D4": 10.27, "B2GP-PLYP-D3(BJ)": 10.63}, "agreement": "They agree on its sign, and span 0.44 eV (4% of ωB97M-V's).", "of_which_eV": {"zero-point": -0.11, "spin–orbit": 0.0}}]}], "notes": ["In ωB97M-V the lowest dissociative ionisation here is e⁻ + RuH2(PF3)4 → RuH2(PF3)3⁺ (rearranged) + PF3 + 2 e⁻, at 9.93 eV. It's the lowest in the other methods too.", "Of the thresholds given, the lowest whose ion keeps its own bonds is e⁻ + RuH2(PF3)4 → RuH(PF3)4⁺ + H + 2 e⁻, at 10.49 eV.", "In ωB97M-V the lowest dissociative attachment here is e⁻ + RuH2(PF3)4 → RuH2(PF3)3⁻ + PF3, at -0.34 eV. Another is lower in B2GP-PLYP-D3(BJ)."]}, "structures": [{"species": "RuH2(PF3)4", "spin": "singlet", "in_ωB97X-D3(BJ)": {"parts": [{"part": "Ru", "count": 1, "Hirshfeld_charge_e": -0.03}, {"part": "H", "count": 2, "distances_Å": {"Ru–H": 1.632}, "Hirshfeld_charge_e": -0.07}, {"part": "PF3", "count": 2, "distances_Å": {"Ru–P": 2.199}, "Hirshfeld_charge_e": 0.06}, {"part": "PF3", "count": 2, "distances_Å": {"Ru–P": 2.221}, "Hirshfeld_charge_e": 0.03}], "angles_degrees": {"H–Ru–H": [85], "H–Ru–P": [79, 80, 81, 88, 90, 174, 175], "P–Ru–P": [96, 98, 101, 153]}, "zero_point_energy_eV": 1.632, "atoms_Å": "Ru 0.000 0.000 0.000; H -1.110 -0.166 -1.184; H 0.814 0.921 -1.075; F -1.452 2.670 -1.056; P -1.126 1.874 0.235; F -2.561 1.836 0.846; F -0.546 3.047 1.084; F -1.830 -0.690 2.633; P -1.232 -1.291 1.322; F -2.533 -1.937 0.759; F -0.596 -2.578 1.940; F 0.847 -1.422 -2.758; P 0.935 -1.580 -1.216; F 2.463 -1.866 -1.108; F 0.416 -3.047 -1.109; F 2.392 1.749 1.383; P 1.614 0.401 1.474; F 1.261 0.455 2.996; F 2.841 -0.558 1.570"}}, {"species": "RuH2(PF3)4⁺", "spin": "doublet", "⟨S²⟩_in_ωB97M-V": 0.75, "starts_relaxed": {"by the learned potential": 25, "by DFT": 4}, "in_ωB97X-D3(BJ)": {"parts": [{"part": "Ru", "count": 1, "Hirshfeld_charge_e": 0.09, "Hirshfeld_spin": 0.58}, {"part": "H", "count": 2, "distances_Å": {"Ru–H": 1.618}, "Hirshfeld_charge_e": -0.02, "Hirshfeld_spin": 0.0}, {"part": "PF3", "count": 1, "distances_Å": {"Ru–P": 2.211}, "Hirshfeld_charge_e": 0.24, "Hirshfeld_spin": 0.12}, {"part": "PF3", "count": 2, "distances_Å": {"Ru–P": 2.332}, "Hirshfeld_charge_e": 0.23, "Hirshfeld_spin": 0.07}, {"part": "PF3", "count": 1, "distances_Å": {"Ru–P": 2.209}, "Hirshfeld_charge_e": 0.25, "Hirshfeld_spin": 0.15}], "angles_degrees": {"H–Ru–H": [104], "H–Ru–P": [68, 69, 72, 73, 78, 80, 175, 177], "P–Ru–P": [98, 106, 107, 114, 115]}, "zero_point_energy_eV": 1.656, "atoms_Å": "Ru 0.000 0.000 0.000; H -1.203 -0.347 -1.024; H 1.011 0.911 -0.876; F -1.182 2.230 -1.960; P -1.069 1.878 -0.471; F -2.538 1.982 -0.025; F -0.491 3.183 0.103; F -1.917 -0.444 2.661; P -1.395 -1.206 1.427; F -2.704 -1.763 0.846; F -0.796 -2.466 2.078; F 0.448 -0.478 -3.127; P 0.726 -1.119 -1.761; F 2.239 -1.379 -1.850; F 0.171 -2.538 -1.974; F 2.023 2.025 1.661; P 1.656 0.535 1.554; F 1.428 0.180 3.037; F 3.033 -0.103 1.301"}}, {"species": "RuH2(PF3)4⁻", "spin": "doublet", "⟨S²⟩_in_ωB97M-V": 0.75, "starts_relaxed": {"by the learned potential": 19, "by DFT": 3}, "in_ωB97X-D3(BJ)": {"parts": [{"part": "Ru", "count": 1, "Hirshfeld_charge_e": -0.05, "Hirshfeld_spin": 0.09}, {"part": "H", "count": 2, "distances_Å": {"Ru–H": 1.628}, "Hirshfeld_charge_e": -0.09, "Hirshfeld_spin": 0.0}, {"part": "PF3", "count": 1, "distances_Å": {"Ru–P": 2.344}, "Hirshfeld_charge_e": -0.48, "Hirshfeld_spin": 0.86}, {"part": "PF3", "count": 2, "distances_Å": {"Ru–P": 2.198}, "Hirshfeld_charge_e": -0.09, "Hirshfeld_spin": 0.01}, {"part": "PF3", "count": 1, "distances_Å": {"Ru–P": 2.165}, "Hirshfeld_charge_e": -0.1, "Hirshfeld_spin": 0.02}], "angles_degrees": {"H–Ru–H": [81], "H–Ru–P": [81, 83, 90, 170], "P–Ru–P": [93, 94, 99, 100, 158]}, "zero_point_energy_eV": 1.546, "atoms_Å": "Ru 0.000 0.000 0.000; H -1.126 -0.079 -1.173; H 0.689 1.019 -1.066; F -1.632 2.766 -0.779; P -1.205 1.942 0.524; F -2.803 1.372 0.650; F 0.026 3.082 0.805; F -1.751 -0.801 2.683; P -1.252 -1.284 1.270; F -2.635 -1.823 0.756; F -0.701 -2.686 1.759; F 0.960 -1.318 -2.784; P 0.983 -1.492 -1.222; F 2.535 -1.772 -1.113; F 0.536 -3.009 -1.222; F 2.783 1.406 1.057; P 1.600 0.443 1.439; F 1.290 1.075 2.846; F 2.513 -0.732 1.982"}}], "notes_on_the_results": {"doubts": ["In B2GP-PLYP-D3(BJ), RuH2(PF3)4⁺ at the neutral's structure slid away from the electronic state that it started in."]}, "run_times": ["ωB97X-D3(BJ) relaxations of a neutral species, with its vibrations, and its single points in four functionals and with spin–orbit coupling, and its ions at that structure, its Hartree–Fock orbitals and its dipole in small fields, in PySCF, 3 runs (15 to 19 atoms): 2,062 to 5,437 s each on 16 vCPUs (AMD EPYC).", "search over the ions' shapes, conformers and spins, with the learned potential OrbMol-v2, 4 runs (4 to 19 atoms): 19 to 106 s each on 4 vCPUs (AMD EPYC).", "ωB97X-D3(BJ) relaxations of a cation, with its vibrations, and its single points in four functionals and with spin–orbit coupling, in PySCF, 3 runs (15 to 19 atoms): 4,828 to 10,770 s each on 16 vCPUs (AMD EPYC, Intel Xeon).", "ωB97X-D3(BJ) relaxations of an anion, with its vibrations, and its single points in four functionals and with spin–orbit coupling, in PySCF, 3 runs (15 to 19 atoms): 3,801 to 8,935 s each on 16 vCPUs (AMD EPYC, Intel Xeon).", "ωB97X-D3(BJ) relaxations of a neutral species, with its vibrations, and its single points in four functionals and with spin–orbit coupling, and its ions at that structure, its Hartree–Fock orbitals and its dipole in small fields, in PySCF, 2 runs (1 to 4 atoms): 6 to 63 s each on 4 vCPUs (AMD EPYC).", "ωB97X-D3(BJ) relaxations of a cation, with its vibrations, and its single points in four functionals and with spin–orbit coupling, in PySCF, 2 runs (1 to 4 atoms): 4 to 135 s each on 4 vCPUs (AMD EPYC).", "ωB97X-D3(BJ) relaxations of an anion, with its vibrations, and its single points in four functionals and with spin–orbit coupling, in PySCF, 2 runs (1 to 4 atoms): 4 to 226 s each on 4 vCPUs (AMD EPYC)."]}